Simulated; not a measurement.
{"formula": "WMoSe4", "space_group": "Cmm2", "property": "Seebeck coefficient against doping and temperature", "of": {"carriers": "electrons"}, "method": {"name": "Boltzmann equation at a constant relaxation time, on HSE06's bands with spin–orbit coupling, as our own script fitted them to its levels and r²SCAN's", "program": "The DFT code and BoltzTraP2 26.3.1"}, "notes": ["BoltzTraP2 interpolated the bands from 393 k-points that symmetry leaves distinct, and misses further points near the edges by about 1 meV.", "Each mass is that of one parabolic band with as many electrons and the same conductivity or Seebeck coefficient.", "The values without an axis are for grains of all orientations side by side.", "While one sign of carrier conducts, the coefficient depends on how the relaxation time changes with energy, and not on its length. The second set of values has scattering in proportion to the density of states, which in doped crystals missed measurements by more, nearly always falling short, and sometimes had the wrong sign.", "Doping only moves the Fermi level in the static crystal's bands, which is crude at 10²¹ per cm³. Phonon drag and polarons are left out, and whether the crystal can be so doped or so heated isn't calculated."], "caution": "Some of these results are doubtful; see the notes after them.", "structure": {"cell": {"a": 3.311, "b": 13.329, "c": 5.713}, "sites": [["W", "2a", 0, 0, 0], ["Mo", "2b", 0, 0.5, 0.4978], ["Se", "4e", 0, 0.1247, 0.3323], ["Se", "4e", 0, 0.3756, 0.8327]], "relaxed_in": "r²SCAN+rVV10", "starting_structure": "a calculated one from the Open Quantum Materials Database"}, "values": {"net_doping_per_cm3": [1e+18, 1e+19, 1e+20, 1e+21], "seebeck_coefficient_microvolt_per_K": {"300 K": [-531, -337, -167, -71], "600 K": [-661, -463, -275, -126], "900 K": [-732, -534, -340, -166]}, "seebeck_coefficient_with_scattering_by_density_of_states_microvolt_per_K": {"300 K": [-446, -254, -97, -22], "600 K": [-560, -363, -179, -53], "900 K": [-630, -434, -242, -88]}, "seebeck_coefficient_by_axis_microvolt_per_K": {"a": {"300 K": [-530, -336, -166, -73], "600 K": [-662, -465, -276, -127], "900 K": [-732, -535, -340, -165]}, "b": {"300 K": [-525, -330, -159, -61], "600 K": [-645, -448, -260, -119], "900 K": [-720, -523, -329, -163]}, "c": {"300 K": [-541, -347, -178, -78], "600 K": [-676, -479, -289, -133], "900 K": [-743, -546, -350, -171]}}, "conductivity_over_relaxation_time_1e18_per_ohm_m_s": {"300 K": [0.044, 0.44, 4.2, 37], "600 K": [0.04, 0.4, 3.9, 35], "900 K": [0.036, 0.36, 3.5, 32]}, "conductivity_over_relaxation_time_by_axis_1e18_per_ohm_m_s": {"a": {"300 K": [0.044, 0.44, 4.2, 38], "600 K": [0.04, 0.4, 3.9, 35], "900 K": [0.036, 0.36, 3.5, 32]}, "b": {"300 K": [0.051, 0.51, 4.8, 34], "600 K": [0.042, 0.42, 4.1, 32], "900 K": [0.035, 0.35, 3.5, 30]}, "c": {"300 K": [0.037, 0.37, 3.8, 39], "600 K": [0.038, 0.38, 3.8, 37], "900 K": [0.036, 0.36, 3.6, 34]}}, "undoped_seebeck_coefficient_microvolt_per_K": {"900 K": -79}, "undoped_seebeck_coefficient_with_scattering_by_density_of_states_microvolt_per_K": {"900 K": 203}, "undoped_seebeck_coefficient_by_axis_microvolt_per_K": {"a": {"900 K": 17}, "b": {"900 K": -298}, "c": {"900 K": -10}}, "undoped_conductivity_over_relaxation_time_1e18_per_ohm_m_s": {"900 K": 0.0014}, "undoped_conductivity_over_relaxation_time_by_axis_1e18_per_ohm_m_s": {"a": {"900 K": 0.0015}, "b": {"900 K": 0.0012}, "c": {"900 K": 0.0015}}, "undoped_carriers_of_each_sign_per_cm3": {"900 K": 2.1e+16}, "fermi_level_above_the_conduction_band_bottom_eV": {"300 K": [-0.09, -0.03, 0.05, 0.2], "600 K": [-0.25, -0.13, 0.0, 0.18], "900 K": [-0.44, -0.26, -0.07, 0.15]}, "conductivity_mass_in_electron_masses": {"300 K": [0.64, 0.64, 0.66, 0.76], "600 K": [0.71, 0.71, 0.72, 0.81], "900 K": [0.79, 0.79, 0.8, 0.88]}, "seebeck_mass_in_electron_masses": {"300 K": [1.3, 1.4, 1.5, 2.4], "600 K": [1.8, 1.8, 1.9, 2.4], "900 K": [2.1, 2.1, 2.2, 2.4]}, "highest_power_factor_over_relaxation_time_1e10_W_per_m_K2_s": {"300 K": 19, "600 K": 56, "900 K": 89}, "doping_at_that_power_factor_per_cm3": {"300 K": 1e+21, "600 K": 1e+21, "900 K": 1e+21}, "seebeck_coefficient_at_that_power_factor_microvolt_per_K": {"300 K": -71, "600 K": -126, "900 K": -166}, "with_a_coefficient_of_at_least_100_microvolt_per_K": {"highest_power_factor_over_relaxation_time_1e10_W_per_m_K2_s": {"300 K": 16}, "doping_at_that_power_factor_per_cm3": {"300 K": 4e+20}, "seebeck_coefficient_at_that_power_factor_microvolt_per_K": {"300 K": -101}}, "gap_of_these_bands_eV": 1.43}, "ground_state": {"method": "r²SCAN+rVV10", "program": "dft", "energy_above_hull_meV_per_atom": 6, "magnetic_order": "none"}, "notes_on_the_results": {"notes": ["The bands are r²SCAN's, corrected by a fit to HSE06's own levels at 48 k-points. Near the edges the fit misses a point that is left out of it by about 6 meV, on average.", "The bands have a gap of 1.43 eV, against a gap of 1.06 eV in r²SCAN with spin–orbit coupling.", "Within 0.3 eV of their bottom, the conduction bands have minima at a point near k = (0.2, 0, 0.44) (2 valleys, with one spin), at a point near k = (0.38, 0, 0) (2 valleys, with one spin, 0.01 eV higher), at a point near k = (0.2, 0, 0.5) (2 valleys, with one spin, 0.04 eV higher), at a point near k = (0.17, 0.01, 0.5) (2 valleys, with one spin, 0.07 eV higher) and further off at other points. Here k is in the reciprocal axes of the conventional cell. Valleys with a barrier of under 15 meV between them count as one. Where the coupling parts the spins, a valley that is named for a point may lie beside it.", "The undoped values hang on the gap, and the coefficient above all on the assumption that electrons and holes have the same relaxation time. At 900 K the two sets disagree even in its sign, so the bands alone don't settle it. At 900 K they hold only for a perfect crystal, since a real one's defects can outnumber so few carriers. At 300 and 600 K the gap is too wide for the sums to give them.", "The highest power factor is sought among the dopings of 10¹⁷ to 10²¹ per cm³ that give the coefficient the carriers' own sign, and leave the Fermi level within 0.5 eV of the gap. At 300, 600 and 900 K it is still rising at one of those limits. At 300 K its coefficient is under 100 μV/K in size, so the carriers' own conduction of heat would leave a poor thermoelectric.", "The remaining notes are on the crystal's structure and ground state.", "Another structure of this formula, one from the Materials Project in space group P-6m2, lies 5 meV per atom below the crystal.", "At its size, the gap in r²SCAN+rVV10 is typically 20 to 40% too narrow, by our tests, and can be under half the real one."], "on_the_method": {"known_error": "In our only tests with gaps over 1 eV in r²SCAN, on three oxides and TiCoSb, whose gaps reach 2.2 eV, it fell short of all 14 measured coefficients, typically by a third."}}, "run_times": {"this_property": ["r²SCAN single point, 2 runs (6 atoms): 8 s (80 k-points) and 12 s (360 k-points) on 4 vCPUs (AMD EPYC).", "r²SCAN single point with band energies, 3 runs (6 atoms, 80 k-points): from 9 s (bands at 10 k-points) to 15 s (bands at 100 k-points) on 4 vCPUs (AMD EPYC), summing to 34 s.", "r²SCAN+SOC single point with band energies, 5 runs (6 atoms, 80 k-points): from 14 s (bands at 46 k-points) to 32 s (bands at 112 k-points) on 16 vCPUs, summing to 2.0 min.", "r²SCAN+SOC single point with band energies, 2 runs (6 atoms, 80 k-points, bands at 12 k-points): 40 to 64 s each on 4 vCPUs.", "Gaussian-process model of a hybrid's correction to the bands, 3 runs: 2 to 3 s each on 4 vCPUs (Intel Xeon), summing to 8 s.", "HSE06+SOC single point with band energies, 2 runs (6 atoms, 36 k-points, light settings): 1.8 min (bands at 16 k-points) and 1.9 min (bands at 20 k-points) on 16 vCPUs (AMD EPYC).", "BoltzTraP2, band interpolation and Boltzmann transport (6 atoms, 14 bands, 393 irreducible k-points): 12 s on 4 vCPUs (Intel Xeon).", "BoltzTraP2, band interpolation and search for valleys (6 atoms, 14 bands, 393 irreducible k-points): 6 s on 4 vCPUs (Intel Xeon).", "Together these used 1.7 vCPU-hours."]}}